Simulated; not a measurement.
{"formula": "RhSbP", "space_group": "P2_1/c", "property": "point defect", "of": {"defect": "O on P's site"}, "method": {"name": "r²SCAN supercell at one k-point, searched from several starting structures in PBEsol, corrected for its size, and set against HSE06's band edges", "program": "VASP 6.6.1, with our DFT code for the band edges and the permittivity, and pydefect 0.10.1 for the correction"}, "notes": ["Charges from +1 to −1 were calculated, in a supercell of 72 atoms whose images lie 11.5 Å apart. There, at one mean-value k-point, away from Γ, VASP relaxed twelve defect structures with PBEsol, and then, with r²SCAN, the best at each charge that the defect held. A relaxation stops, often at its first step in the second functional, once it is predicted to gain under 4 meV more in the first or 8 meV in the second, and that gain is counted. One that runs out of steps may have up to 50 meV left. The size correction (after Kumagai and Oba) uses a static permittivity of 30 to 32 by axis.", "O₂ is taken as no richer than at 1000 K and 1 bar, and all else is at 0 K."], "caution": "Some of these results are doubtful; see the notes after them.", "values": {"host_band_gap_eV": 0.73, "stable_charges": [1, 0, -1], "transition_levels": [{"charges": "+1/0", "above_valence_band_eV": 0.43, "below_conduction_band_eV": 0.3}, {"charges": "0/-1", "above_valence_band_eV": 0.44, "below_conduction_band_eV": 0.29}], "formation_energy_with_fermi_level_at_valence_band_top_eV": {"+1": 2.25, "0": 2.68, "-1": 3.12}, "formation_energy_with_fermi_level_in_mid_gap_eV": 2.61, "growth_for_these_energies": {"favours_the_defect": "most", "chemical_potentials_from_elements_at_0_K_eV": {"O": -2.81, "P": -0.65}, "in_equilibrium_with": ["solid RhSb₂ from the Materials Project", "solid Rh₂P from the Materials Project", "solid Sb₂P₄O₁₃ (structure by analogy)"]}, "unpaired_electrons": {"+1": 0, "0": 1, "-1": 0}, "capture_of_a_carrier": {"charge_before": 0, "captures": "hole", "zero_phonon_line_eV": 0.43, "relaxation_energy_eV": 0.14, "mean_phonon_energy_meV": 26, "huang_rhys_factor": 5.4, "classical_barrier_to_nonradiative_capture_eV": 0.15, "emission_peak_if_radiative_eV": 0.29, "emission_width_at_300_K_eV": 0.21}}, "structure": {"cell": {"a": 6.239, "b": 6.199, "c": 6.256, "beta": 113.52}, "sites": [["Rh", "4e", 0.2058, 0.0158, 0.2032], ["Sb", "4e", 0.3421, 0.6237, 0.1402], ["P", "4e", 0.1488, 0.1364, 0.8273]], "relaxed_in": "r²SCAN", "starting_structure": "a calculated one from the Alexandria database"}, "ground_state": {"method": "r²SCAN", "program": "our DFT code", "energy_above_hull_meV_per_atom": 0, "magnetic_order": "none"}, "notes_on_the_results": {"notes": ["Aligned by the mean electrostatic potential, HSE06's valence-band top lies 0.20 eV below r²SCAN's, and its conduction-band bottom 0.03 eV below r²SCAN's, whose gap is 0.56 eV with the supercell's settings. These values leave out spin–orbit coupling, which narrows the ground state's gap by 0.04 eV. Unless it is said below, a deep level stays put while those edges move, so its depth changes by that edge's shift.", "At a charge of +1, it has 1 Sb at 2.12 Å and 2 Rh at 2.19 to 2.36 Å, where P had 3 Rh at 2.35 Å and 1 Sb at 2.56 Å (of which 1 Rh is now 2.64 Å away), and lies 0.3 Å off the site. At a charge of 0, with one unpaired electron and 66% of the atoms' spin on two Rh, one O and one P, it has 1 Sb at 2.09 Å and 2 Rh at 2.30 to 2.40 Å, where P had 3 Rh at 2.35 Å and 1 Sb at 2.56 Å (of which 1 Rh is now 2.67 Å away), and lies 0.3 Å off the site. At a charge of −1, it has 1 Sb at 2.02 Å and 1 Rh at 2.34 Å, where P had 3 Rh at 2.35 Å and 1 Sb at 2.56 Å (of which 2 Rh are now 2.68 Å away), and lies 0.3 Å off the site.", "At a charge of 0 the defect can capture a hole from the valence-band top, which frees 0.43 eV. The atoms then move, by 1.6 amu^½ Å in mass-weighted distance, and give 0.14 eV to phonons, so the emission peaks at 0.29 eV. By the forces that set off that motion, the phonons' mean energy is 26 meV, and so the Huang–Rhys factor is 5.4. That makes the band 0.14 eV wide at half its height in the cold, and 0.21 eV at 300 K. The two states' parabolas cross 0.15 eV up, which is the classical barrier to capture without light. Any error in HSE06's gap passes into these energies. Stiff modes rule the phonons' mean energy, so the Huang–Rhys factor is a lower bound. In our tests in GaN, this method's emission peaks were 0.15 to 0.9 eV too low.", "The charge 0 is stable by only 0.01 eV, which is within this method's error, so it may not be stable at all. Only the nearest neighbours are listed, so longer bonds may be left out.", "The remaining notes are on the crystal's structure and ground state.", "Without spin–orbit coupling, a narrow gap in r²SCAN of a compound of Sb, Te, Hg or Tl can be too wide as well as too narrow."], "on_the_method": {"known_error": "Twenty donors' levels were 0.15 eV from measured ones on average, but the seven deeper than 0.1 eV were 0.4 off and the worst 1.4; formation energies were 0.5 eV off for Schottky and Frenkel pairs, nearly all in halides, and a like calculation of neutral oxygen vacancies was 0.8 eV off."}}, "run_times": {"this_property": ["Our DFT code, r²SCAN single point (12 atoms, 48 k-points): 12 s on 4 vCPUs (AMD EPYC).", "Our DFT code, HSE06 single point with band energies (12 atoms, 72 k-points, bands at 8 k-points): 3.5 min on 16 vCPUs (AMD EPYC).", "Our DFT code, r²SCAN single point with band energies (12 atoms, 96 k-points, bands at 4 k-points): 10 s on 4 vCPUs (AMD EPYC).", "Our DFT code, r²SCAN DFPT Γ-point phonons, permittivity and Born charges with their ground state (12 atoms, 180 k-points, 900-point k-mesh for the density and further k-points of its own for the field's response): 3.4 min on 16 vCPUs (AMD EPYC).", "pydefect, finite-size charge corrections, 14 runs: 2 to 3 s each on 4 vCPUs (AMD EPYC), summing to 31 s.", "Its runs, timed or not, include those on the perfect crystal, and any on an element, but not those behind its hull of competing phases."]}}